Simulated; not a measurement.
{"material": "amorphous SiO₂/largely crystalline HfO₂ with an oxide layer of Te", "family": "dipole layers between amorphous silica and largely crystalline hafnia", "design": {"dopant": "Te", "codopant": null, "share": 50}, "added_cations_1e14_per_cm2": {"Te": 7.26}, "method": "Learned potentials made this structure. NEP89 quenched the two films, and PET-MAD relaxed them, and then, with every mass set to 25 u, melted the middle of the stack at 5000 K, held it at 3200 K for 4.5 ps, cooled it to 1400 K in 9 ps and then to 100 K, and relaxed it. r²SCAN at 500 eV (PAW, Γ point, dipole correction) then relaxed it for up to 12 steps, towards 0.12 eV/Å. Atoms tagged 0 stayed where the potentials put them, and those tagged 2 moved as one body. The undoped stacks' and crystalline oxides' values were calculated beforehand in the DFT code, with the same PAW files. A threshold shift is the vacuum step of a blank, which is the same stack with a layer of HfO₂, less this stack's.", "check_against_measurements": "This method missed its check: for six elements, differences between mean shifts were 0.32 V off, where 0.25 was allowed and predicting no change gives 0.44. That supports a large change's direction, and not its size. The other quantities are unchecked. No measured shift was compared for Te.", "limits": "There is no silicon channel, gate metal or fixed charge, and the layer was put at the interface by hand. The potentials have no explicit long-range electrostatics. PET-MAD's energies favour large dipoles more than r²SCAN's do, so it probably exaggerates differences between layers. The slab's free faces can set its gap. The melt's height is fixed by an assumed volume for each oxide, which the added thickness mostly repeats.", "note": "This is one small glass. Its step scatters from glass to glass by 0.6 to 1.2 V, depending on the layer, so only the mean of many is a prediction. A state's shares are as the DFT code divides it among the atoms, and another division would give other shares.", "zero_of_the_shifts": "The blank only adds HfO₂ to HfO₂, which should shift nothing, yet its vacuum step lies 0.26 ± 0.05 V from that of the stack with no layer, for an unknown cause. So the zero of these shifts is unsure by about that much, and those from the blank were mostly more negative than the measured ones.", "threshold_shift_of_all_cells_V": {"mean": -0.907, "standard_error": 0.072, "cells": 128, "mean_from_the_stack_with_no_layer": -0.642}, "r2SCAN": {"vacuum_step_hafnia_less_silica_eV": -0.19, "slab_gap_eV": 3.327, "highest_filled_state_shares": {"O": 0.73, "Si": 0.01, "Hf": 0.03, "Te": 0.23}, "lowest_empty_state_shares": {"O": 0.45, "Si": 0.01, "Hf": 0.03, "Te": 0.51}, "threshold_shift_V": -1.176, "largest_force_left_eV_per_angstrom": 0.091, "dopants": {"Te": {"effective_coordination_number": 3.15, "oxygen_bond_angstrom": 1.92, "share_of_its_oxygens_on_Si": 0.09, "share_of_its_oxygens_on_Hf": 0.59}}, "Si_O_Si_bridges": 47, "oxygens_on_one_Si": 2, "O_O_bonds": 0}, "structure_from_the_learned_potentials": {"cell_angstrom": [10.5, 10.5, 30.0], "elements": "O O O O O Si Si O Si Si Si Si O O O O O O Si O O O Si O Si Si O Si Si O O O O O O Si O O O O Si O O O O Si Si Si O O O Si Si Si O O O O O O O Si O O O Si O O Si Si O O Hf O O O Hf Hf O O O O Hf O O Hf O O Hf O Hf O O O Hf O O O O O Hf Hf O O O O O O O Hf O O O O O O O Hf Hf Hf Hf O O O O O Hf O O Hf Hf O O Hf Hf O O Hf Hf O Hf Hf O O O Te Te O O O O O O O O O O Te O Te O O O Te Te Te O Te", "tags": "000111011101001011000011101100111010001100010100101011000010011110001111122112112121112111222211122221122222211211121122211122222212112112111221111111111111111111111111", "positions_angstrom": [[0.65, 7.372, 8.523], [7.923, 1.244, 8.752], [8.606, 9.774, 5.738], [2.488, 3.193, 12.816], [4.702, 7.704, 10.489], [8.054, 6.536, 9.854], [7.054, 9.508, 6.181], [6.932, 6.446, 11.027], [8.244, 2.79, 9.077], [5.341, 6.325, 11.094], [3.577, 5.791, 7.114], [3.888, 8.807, 11.348], [9.646, 9.429, 8.046], [1.666, 3.479, 5.186], [8.927, 7.878, 10.025], [0.365, 2.667, 7.285], [0.358, 4.378, 12.005], [2.508, 5.86, 11.073], [6.63, 6.561, 6.916], [2.725, 1.775, 6.808], [2.504, 6.864, 6.514], [7.392, 6.573, 8.361], [2.714, 2.367, 11.444], [1.604, 1.189, 11.269], [7.05, 2.94, 11.709], [6.426, 0.661, 8.489], [5.543, 0.4, 9.783], [9.558, 4.07, 11.122], [10.016, 9.482, 6.478], [9.395, 3.806, 5.414], [9.628, 2.92, 9.946], [9.084, 5.347, 10.239], [4.972, 9.78, 12.091], [0.58, 0.2, 6.295], [6.741, 1.331, 11.916], [1.262, 1.297, 7.298], [8.175, 3.65, 7.727], [7.003, 2.709, 5.487], [7.021, 3.238, 10.106], [4.838, 5.057, 10.216], [0.353, 3.848, 6.138], [1.536, 0.612, 8.726], [5.041, 6.431, 7.205], [4.169, 1.691, 11.598], [3.737, 4.37, 6.368], [3.022, 6.46, 12.501], [5.783, 1.675, 5.797], [3.136, 2.977, 5.803], [8.471, 3.513, 12.204], [4.432, 2.27, 5.07], [3.025, 9.697, 10.33], [7.929, 3.869, 6.14], [3.233, 4.904, 9.989], [1.625, 10.475, 10.176], [6.676, 9.743, 7.754], [6.801, 7.912, 6.012], [5.627, 1.62, 7.431], [6.175, 0.134, 5.355], [4.646, 6.196, 12.576], [0.434, 5.36, 6.755], [0.163, 8.031, 6.061], [10.186, 8.49, 9.237], [0.441, 9.395, 10.363], [5.874, 3.66, 12.58], [2.896, 8.087, 12.433], [0.928, 6.899, 6.968], [2.892, 5.455, 8.545], [7.207, 5.324, 6.03], [5.381, 0.654, 11.347], [1.337, 4.285, 13.313], [2.738, 3.37, 10.175], [2.095, 5.721, 13.581], [4.407, 9.962, 16.957], [1.456, 0.206, 22.917], [10.2, 8.312, 24.928], [6.777, 6.589, 21.26], [6.936, 7.913, 19.574], [3.203, 1.623, 23.401], [7.11, 2.352, 14.525], [6.155, 6.112, 16.82], [6.704, 0.253, 24.872], [1.59, 6.643, 19.343], [10.201, 6.871, 23.404], [5.001, 7.145, 19.468], [6.592, 4.211, 20.373], [8.446, 5.159, 20.736], [4.952, 7.986, 23.114], [3.274, 9.446, 21.069], [1.597, 0.207, 20.816], [4.691, 4.249, 14.897], [4.952, 9.459, 24.502], [8.463, 5.458, 22.918], [3.202, 0.254, 24.874], [8.449, 7.984, 23.116], [3.218, 2.839, 19.437], [3.251, 1.478, 21.257], [5.025, 1.886, 19.325], [6.698, 8.312, 24.93], [4.952, 2.737, 23.11], [6.704, 5.502, 24.873], [4.953, 4.209, 24.501], [1.486, 5.252, 20.813], [5.831, 3.606, 17.227], [10.205, 5.503, 24.878], [3.203, 5.504, 24.875], [3.203, 8.314, 24.928], [8.464, 0.206, 22.918], [1.455, 5.456, 22.918], [10.205, 0.252, 24.875], [10.244, 7.625, 19.374], [10.233, 3.97, 20.963], [8.453, 2.735, 23.115], [4.492, 9.754, 18.915], [6.954, 8.646, 17.631], [8.846, 8.975, 19.937], [1.452, 7.984, 23.117], [8.453, 6.535, 19.236], [3.139, 8.077, 19.622], [3.201, 6.874, 23.403], [6.7, 6.873, 23.404], [1.453, 9.459, 24.503], [1.751, 1.421, 19.249], [8.695, 3.937, 19.029], [3.202, 4.123, 21.042], [4.957, 0.21, 22.917], [10.204, 3.062, 24.925], [8.453, 9.458, 24.503], [6.701, 3.063, 24.927], [1.455, 2.734, 23.114], [1.455, 4.208, 24.503], [8.268, 0.212, 20.785], [3.205, 3.062, 24.927], [6.517, 9.445, 20.763], [4.919, 5.47, 20.742], [6.702, 1.625, 23.402], [8.062, 2.587, 17.016], [10.19, 0.999, 21.2], [8.456, 4.208, 24.502], [4.958, 0.301, 20.721], [6.659, 1.406, 21.359], [6.859, 2.844, 18.799], [10.204, 1.621, 23.401], [4.954, 5.459, 22.916], [3.198, 6.679, 21.269], [0.36, 0.978, 14.736], [0.158, 9.817, 13.809], [4.364, 4.733, 16.986], [8.976, 9.435, 14.366], [7.97, 1.184, 19.121], [2.761, 8.486, 17.46], [3.182, 3.108, 17.248], [2.79, 0.388, 16.338], [1.35, 4.006, 19.093], [1.146, 9.148, 19.636], [0.346, 2.318, 17.048], [10.211, 6.555, 21.221], [1.218, 8.784, 15.091], [5.241, 2.685, 14.129], [4.241, 4.682, 18.965], [10.343, 2.799, 19.2], [5.075, 8.554, 15.666], [0.706, 3.791, 14.683], [10.444, 7.892, 17.383], [7.691, 1.153, 15.971], [6.72, 7.667, 16.017], [1.673, 2.263, 15.766], [5.856, 0.804, 16.422], [1.113, 9.348, 16.957]]}, "structure_after_r2SCAN": {"cell_angstrom": [10.5, 10.5, 30.0], "elements": "O O O O O Si Si O Si Si Si Si O O O O O O Si O O O Si O Si Si O Si Si O O O O O O Si O O O O Si O O O O Si Si Si O O O Si Si Si O O O O O O O Si O O O Si O O Si Si O O Hf O O O Hf Hf O O O O Hf O O Hf O O Hf O Hf O O O Hf O O O O O Hf Hf O O O O O O O Hf O O O O O O O Hf Hf Hf Hf O O O O O Hf O O Hf Hf O O Hf Hf O O Hf Hf O Hf Hf O O O Te Te O O O O O O O O O O Te O Te O O O Te Te Te O Te", "tags": "000111011101001011000011101100111010001100010100101011000010011110001111122112112121112111222211122221122222211211121122211122222212112112111221111111111111111111111111", "positions_angstrom": [[0.65, 7.372, 8.523], [7.923, 1.244, 8.752], [8.606, 9.774, 5.738], [2.442, 3.238, 12.852], [4.703, 7.772, 10.509], [8.038, 6.556, 9.864], [7.054, 9.508, 6.181], [6.91, 6.486, 11.028], [8.211, 2.8, 9.1], [5.318, 6.379, 11.11], [3.577, 5.791, 7.114], [3.882, 8.866, 11.374], [9.646, 9.429, 8.046], [1.666, 3.479, 5.186], [8.924, 7.89, 10.02], [0.365, 2.667, 7.285], [0.332, 4.4, 12.013], [2.486, 5.93, 11.058], [6.63, 6.561, 6.916], [2.725, 1.775, 6.808], [2.504, 6.864, 6.514], [7.392, 6.573, 8.361], [2.677, 2.416, 11.479], [1.57, 1.234, 11.275], [6.985, 3.024, 11.754], [6.426, 0.661, 8.489], [5.585, 0.455, 9.824], [9.53, 4.095, 11.142], [10.016, 9.482, 6.478], [9.395, 3.806, 5.414], [9.591, 2.94, 9.968], [9.058, 5.362, 10.241], [4.957, 9.842, 12.118], [0.58, 0.2, 6.295], [6.687, 1.427, 12.017], [1.262, 1.297, 7.298], [8.175, 3.65, 7.727], [7.003, 2.709, 5.487], [6.984, 3.248, 10.123], [4.816, 5.113, 10.225], [0.353, 3.848, 6.138], [1.536, 0.612, 8.726], [5.041, 6.431, 7.205], [4.137, 1.751, 11.608], [3.737, 4.37, 6.368], [2.98, 6.512, 12.502], [5.783, 1.675, 5.797], [3.136, 2.977, 5.803], [8.426, 3.567, 12.22], [4.432, 2.27, 5.07], [3.024, 9.756, 10.35], [7.929, 3.869, 6.14], [3.213, 4.942, 10.01], [1.613, 10.511, 10.197], [6.676, 9.743, 7.754], [6.801, 7.912, 6.012], [5.627, 1.62, 7.431], [6.175, 0.134, 5.355], [4.603, 6.247, 12.577], [0.434, 5.36, 6.755], [0.163, 8.031, 6.061], [10.192, 8.497, 9.245], [0.447, 9.407, 10.362], [5.844, 3.8, 12.619], [2.879, 8.142, 12.445], [0.928, 6.899, 6.968], [2.892, 5.455, 8.545], [7.207, 5.324, 6.03], [5.364, 0.726, 11.391], [1.278, 4.326, 13.358], [2.703, 3.418, 10.206], [2.043, 5.776, 13.566], [4.295, 10.308, 17.424], [1.298, 0.607, 23.401], [10.042, 8.712, 25.411], [6.628, 6.981, 21.738], [6.775, 8.339, 20.086], [3.045, 2.024, 23.884], [6.959, 2.719, 14.829], [5.998, 6.49, 17.469], [6.546, 0.654, 25.356], [1.428, 7.059, 19.838], [10.043, 7.272, 23.887], [4.839, 7.559, 19.985], [6.441, 4.62, 20.799], [8.269, 5.576, 21.207], [4.793, 8.387, 23.597], [3.123, 9.873, 21.546], [1.445, 0.643, 21.291], [4.642, 4.53, 15.065], [4.794, 9.86, 24.986], [8.305, 5.859, 23.402], [3.044, 0.655, 25.357], [8.291, 8.385, 23.6], [3.065, 3.229, 19.846], [3.103, 1.906, 21.731], [4.895, 2.303, 19.783], [6.54, 8.713, 25.414], [4.794, 3.138, 23.594], [6.546, 5.903, 25.356], [4.794, 4.61, 24.984], [1.345, 5.666, 21.29], [5.733, 3.906, 17.572], [10.047, 5.904, 25.361], [3.044, 5.905, 25.359], [3.045, 8.715, 25.412], [8.305, 0.607, 23.402], [1.296, 5.857, 23.402], [10.046, 0.653, 25.359], [10.085, 8.052, 19.881], [10.062, 4.342, 21.404], [8.294, 3.136, 23.599], [4.374, 10.166, 19.386], [6.781, 9.04, 18.128], [8.68, 9.393, 20.438], [1.294, 8.385, 23.6], [8.297, 6.956, 19.725], [2.984, 8.496, 20.126], [3.043, 7.275, 23.886], [6.542, 7.274, 23.887], [1.294, 9.86, 24.986], [1.629, 1.808, 19.698], [8.552, 4.362, 19.448], [3.077, 4.547, 21.44], [4.799, 0.611, 23.401], [10.046, 3.463, 25.408], [8.295, 9.859, 24.986], [6.542, 3.464, 25.41], [1.297, 3.136, 23.597], [1.297, 4.609, 24.986], [8.11, 0.634, 21.283], [3.046, 3.463, 25.411], [6.36, 9.864, 21.269], [4.768, 5.867, 21.192], [6.543, 2.026, 23.886], [7.942, 2.8, 17.434], [10.038, 1.449, 21.664], [8.298, 4.609, 24.986], [4.807, 0.727, 21.204], [6.492, 1.818, 21.85], [6.719, 3.235, 19.22], [10.046, 2.022, 23.884], [4.795, 5.86, 23.4], [3.033, 7.078, 21.75], [0.458, 1.176, 15.043], [0.236, 9.989, 14.202], [4.271, 5.02, 17.395], [9.021, 9.706, 14.663], [7.818, 1.627, 19.64], [2.61, 8.883, 17.976], [3.088, 3.469, 17.699], [2.704, 0.739, 16.754], [1.194, 4.411, 19.558], [0.976, 9.56, 20.152], [0.332, 2.643, 17.318], [10.051, 6.938, 21.696], [1.163, 9.011, 15.606], [5.143, 3.0, 14.255], [4.138, 5.099, 19.333], [10.164, 3.243, 19.674], [4.914, 8.802, 16.206], [0.627, 3.884, 14.72], [10.274, 8.322, 17.886], [7.538, 1.505, 16.251], [6.572, 7.976, 16.576], [1.635, 2.531, 16.069], [5.755, 1.076, 16.745], [0.98, 9.706, 17.411]]}, "run_times": ["melt and quench of 2 cells with the learned potential PET-MAD, 64 runs (168 atoms): 2,813 to 6,024 s each on 4 vCPUs (AMD EPYC, Intel Xeon).", "r²SCAN relaxation, 128 runs (168 atoms): 122 to 810 s each on 16 vCPUs (AMD EPYC, Intel Xeon).", "HSE06 single point, 4 runs (168 atoms): 427 to 714 s each on 16 vCPUs (AMD EPYC, Intel Xeon)."]}